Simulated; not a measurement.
{"material": "P4/mcc NbTe₄(100) on P6₃/mmc Zr₃Al₃C₅(0001)", "family": "joints between two conductors", "design": {"substrate": "Zr3Al3C5", "film": "NbTe4", "fit": 1}, "method": "One abrupt interface between two stoichiometric slabs in vacuum, at 0 K, with the film strained to the substrate. Indices are on the axes of each space group's standard setting. Each crystal was relaxed beforehand in r²SCAN+rVV10 in VASP. The learned potential PET-MAD ranked its faces and endings, and with D3 chose the arrangement, and but for magnetic metals and some other magnets set the film's thinning and inner displacements and each slab's far face, which DFT holds as they are. r²SCAN+rVV10 in our DFT code (PAW, 480 eV, dipole correction) relaxed up to 6 Å on each side of the interface, and the same atoms of each slab alone, for up to three pairs of endings. The values are those of the pair with the highest work of separation less the cost of its two cuts, which is the potential's less what the bare slabs gain in DFT.", "check_against_measurements": {"summary": "The works were compared with published values for 30 pairs. The 6 pairs of solid elements, whose values rest on estimated surface energies, were 0.27 J/m² off (root mean square), but the 24 of a metal on a carbide, nitride or boride, mostly measured as liquid drops and then raised by 28% (the median by which the solid metals' calculated surface energies exceed their liquids' measured surface tensions), were 1.3 J/m² too high on average, and their differences hardly beat predicting none (1.15 against 1.26 J/m²). The work functions of 41 faces, nearly all of elements, were 0.31 eV off, and 0.11 eV too low on average. Works between other compounds, and the distance, are unchecked. About a fifth of the library was added after this comparison: most of its magnets, ordered alloys and semimetals, every crystal of over 24 atoms, and those with Pr, Nd or a noble gas.", "properties": {"work of separation": {"bar": "missed, with an error in a change of 1.18 J/m², against a bar of 0.45 and 1.44 for predicting no change", "least_change_taken_as_resolved": "1.45 J/m²"}, "contact potential": {"bar": "missed, with an error in a change of 0.41 eV, against a bar of 0.30 and 0.82 for predicting no change", "least_change_taken_as_resolved": "0.45 eV"}}}, "warnings": ["Nothing tests how far the two crystals would react in time, or whether this interface could be grown. Other faces, endings or oxygen contents can give very different values."], "caution": "Some of these results are doubtful; see the notes after them.", "substrate": {"formula": "Zr3Al3C5", "space_group": "P6_3/mmc", "lattice_lengths_A": [3.344, 3.344, 27.586], "face": "(0001)", "cells_in_the_ending": 1, "outer_planes_before_relaxing": "Al, C at 0.7 Å, Zr at 2.3 Å", "on_the_relaxed_bare_face": "each element's outermost atom lies at a depth of 0.0 Å for Al, 0.5 Å for C and 2.2 Å for Zr", "bare_work_function_eV": 2.8}, "film": {"formula": "NbTe4", "space_group": "P4/mcc", "lattice_lengths_A": [6.55, 6.55, 6.895], "face": "(100)", "cells_in_the_ending": 1, "outer_planes_before_relaxing": "Te₂, Te₂ at 1.2 Å, Nb₂ at 2.1 Å", "on_the_relaxed_bare_face": "each element's outermost atom lies at a depth of 0.0 Å for Te and 2.2 Å for Nb", "note": "The lattice lengths are the unstrained crystal's, and the bare levels the strained film's.", "bare_work_function_eV": 4.82}, "fit": "3 cells of NbTe₄(100) on 14 of Zr₃Al₃C₅(0001), with [010] along [11-20], in 135.6 Å² and 214 atoms; the film is strained by +4.7% and −4.4% in the plane and −0.2% along its normal", "values": {"work_of_separation_J_per_m2": 1.56, "shortest_distance_across_A": 2.68, "contact_potential_eV": 2.02}, "standard_errors": {}, "definitions": {"work_of_separation_J_per_m2": "The energy to part the interface into two relaxed slabs, with the film still strained.", "shortest_distance_across_A": "The shortest distance between an atom of the substrate and one of the film.", "contact_potential_eV": "The film's work function less the substrate's, on the bare faces that join."}, "search": ["the learned potential PET-MAD, with D3's dispersion, relaxed 32 placings of 2 pairs of endings, and has a work of separation of 1.37 J/m² for this one", "Zr₃Al₃C₅ ends, before relaxing and in one cell of its face, in Al, C at 0.7 Å, Zr at 2.3 Å", "NbTe₄ ends, before relaxing and in one cell of its face, in Te₂, Te₂ at 1.2 Å, Nb₂ at 2.1 Å"], "other_endings": ["in the same DFT with Zr₃Al₃C₅ ending in AlC, Al at 2.0 Å, C at 2.7 Å, which ranks 1.20 J/m² behind: contact potential +0.36 eV and work of separation 0.38 J/m², with a bare work function of 4.46 eV for Zr₃Al₃C₅ and Te–C nearest across (its joined cell's furthest atom, of Te, moved 0.56 Å)"], "bonding": "shortest distance across 2.68 Å (Te–Al, the film's atom first); contacts within 1.17 times their covalent radii and 0.7 Å of both atoms' shortest: Te–Al 9.6 per nm² at 2.68–2.93 Å", "structure": {"cell_A": [[-6.689, 0.0, 0.0], [1.672, -20.274, 0.0], [0.0, 0.0, 38.4]], "symbols": "Al C Al C Zr C Zr C Zr C Al Al C Al C Zr C Zr C Zr C Al Al C Al C Zr C Zr C Zr C Al Al C Al C Zr C Zr C Zr C Al Al C Al C Zr C Zr C Zr C Al Al C Al C Zr C Zr C Zr C Al Al C Al C Zr C Zr C Zr C Al Al C Al C Zr C Zr C Zr C Al Al C Al C Zr C Zr C Zr C Al Al C Al C Zr C Zr C Zr C Al Al C Al C Zr C Zr C Zr C Al Al C Al C Zr C Zr C Zr C Al Al C Al C Zr C Zr C Zr C Al Al C Al C Zr C Zr C Zr C Al Te Te Te Te Nb Nb Te Te Te Te Te Te Te Te Nb Nb Te Te Te Te Te Te Te Te Nb Nb Te Te Te Te Te Te Te Te Nb Nb Te Te Te Te Te Te Te Te Nb Nb Te Te Te Te Te Te Te Te Nb Nb Te Te Te Te", "substrate_atoms": 154, "positions_from_the_learned_potential_A": [[-3.35, -17.38, 6.61], [-1.68, -16.41, 6.81], [-1.67, -16.41, 8.78], [-3.34, -17.38, 9.66], [-3.34, -15.45, 11.09], [-1.67, -16.41, 12.34], [-3.34, -17.38, 13.75], [-3.36, -15.45, 15.15], [-1.69, -16.4, 16.43], [-3.36, -17.35, 17.91], [-3.32, -15.42, 18.7], [-5.02, -14.48, 6.61], [-3.35, -13.52, 6.81], [-3.34, -13.51, 8.78], [-5.02, -14.48, 9.66], [-5.02, -12.55, 11.09], [-3.34, -13.52, 12.34], [-5.02, -14.48, 13.75], [-5.03, -12.55, 15.13], [-3.34, -13.49, 16.41], [-5.03, -14.45, 18.09], [-5.03, -12.49, 18.68], [-0.0, -17.38, 6.61], [-5.02, -16.41, 6.81], [-5.01, -16.41, 8.78], [0.0, -17.38, 9.66], [0.0, -15.45, 11.09], [-5.02, -16.41, 12.34], [-0.0, -17.38, 13.76], [-0.0, -15.44, 15.15], [-5.01, -16.43, 16.43], [0.0, -17.38, 18.11], [-0.02, -15.42, 18.72], [-1.68, -14.48, 6.61], [-0.0, -13.52, 6.81], [0.0, -13.51, 8.78], [-1.67, -14.48, 9.66], [-1.67, -12.55, 11.09], [0.0, -13.52, 12.34], [-1.68, -14.49, 13.75], [-1.67, -12.56, 15.12], [-0.03, -13.53, 16.41], [-1.68, -14.42, 17.88], [-1.75, -12.48, 18.68], [-3.35, -11.59, 6.61], [-1.68, -10.62, 6.81], [-1.67, -10.62, 8.78], [-3.34, -11.58, 9.66], [-3.34, -9.65, 11.09], [-1.67, -10.62, 12.34], [-3.35, -11.59, 13.73], [-3.36, -9.66, 15.09], [-1.7, -10.6, 16.37], [-3.38, -11.52, 17.82], [-3.35, -9.59, 18.6], [-5.02, -8.69, 6.61], [-3.35, -7.73, 6.81], [-3.34, -7.72, 8.78], [-5.02, -8.69, 9.66], [-5.02, -6.76, 11.09], [-3.34, -7.72, 12.34], [-5.02, -8.69, 13.72], [-5.02, -6.75, 15.08], [-3.33, -7.71, 16.33], [-5.04, -8.66, 18.01], [-5.0, -6.74, 18.62], [-0.0, -11.59, 6.61], [-5.02, -10.62, 6.81], [-5.01, -10.62, 8.78], [0.0, -11.58, 9.66], [0.0, -9.65, 11.09], [-5.02, -10.62, 12.34], [-0.0, -11.59, 13.74], [0.0, -9.66, 15.09], [-5.02, -10.62, 16.37], [-0.03, -11.54, 18.09], [-0.04, -9.59, 18.64], [-1.68, -8.69, 6.61], [-0.0, -7.73, 6.81], [0.0, -7.72, 8.78], [-1.67, -8.69, 9.66], [-1.67, -6.76, 11.09], [0.0, -7.72, 12.34], [-1.67, -8.69, 13.71], [-1.67, -6.75, 15.08], [-0.01, -7.73, 16.35], [-1.66, -8.68, 17.72], [-1.68, -6.8, 18.58], [-3.35, -5.79, 6.61], [-1.68, -4.83, 6.81], [-1.67, -4.83, 8.78], [-3.34, -5.79, 9.66], [-3.34, -3.86, 11.09], [-1.67, -4.83, 12.34], [-3.34, -5.79, 13.72], [-3.34, -3.86, 15.12], [-1.67, -4.83, 16.37], [-3.32, -5.84, 17.82], [-3.35, -3.94, 18.66], [-5.02, -2.9, 6.61], [-3.35, -1.93, 6.81], [-3.34, -1.93, 8.78], [-5.02, -2.9, 9.66], [-5.02, -0.97, 11.09], [-3.34, -1.93, 12.34], [-5.01, -2.89, 13.74], [-5.02, -0.97, 15.14], [-3.34, -1.93, 16.4], [-5.01, -2.94, 17.92], [-4.94, -1.04, 18.72], [-0.0, -5.79, 6.61], [-5.02, -4.83, 6.81], [-5.01, -4.83, 8.78], [0.0, -5.79, 9.66], [0.0, -3.86, 11.09], [-5.02, -4.83, 12.34], [0.0, -5.79, 13.73], [0.01, -3.85, 15.12], [-5.0, -4.84, 16.36], [-0.01, -5.82, 17.96], [0.04, -3.92, 18.66], [-1.68, -2.9, 6.61], [-0.0, -1.93, 6.81], [0.0, -1.93, 8.78], [-1.67, -2.9, 9.66], [-1.67, -0.97, 11.09], [0.0, -1.93, 12.34], [-1.67, -2.89, 13.74], [-1.66, -0.96, 15.15], [0.02, -1.96, 16.41], [-1.65, -2.96, 18.02], [-1.66, -1.01, 18.69], [-3.35, -0.0, 6.61], [-0.0, -19.31, 6.81], [0.0, -19.31, 8.78], [-1.67, -20.27, 9.66], [-1.67, -18.34, 11.09], [0.0, -19.31, 12.34], [-1.67, -20.27, 13.75], [-1.67, -18.35, 15.16], [-0.01, -19.32, 16.42], [-3.32, -0.02, 17.9], [-1.7, -18.37, 18.71], [-0.0, -0.0, 6.61], [-3.35, -19.31, 6.81], [-3.34, -19.31, 8.78], [-5.02, -20.27, 9.66], [-5.02, -18.34, 11.09], [-3.34, -19.31, 12.34], [-5.01, -20.27, 13.76], [-5.02, -18.34, 15.16], [-3.33, -19.31, 16.43], [-6.66, -0.04, 18.09], [-4.99, -18.36, 18.73], [-1.75, -18.64, 31.79], [-3.26, -15.34, 31.79], [-4.45, -18.79, 30.69], [-0.56, -15.2, 30.69], [-2.78, -13.61, 29.56], [-2.51, -16.99, 29.57], [-0.19, -18.55, 28.72], [-4.82, -15.44, 28.72], [-3.4, -18.76, 27.45], [-1.61, -15.22, 27.45], [-1.45, -18.64, 25.32], [-3.56, -15.37, 25.32], [-4.56, -18.78, 24.13], [-0.44, -15.23, 24.13], [-2.67, -13.69, 23.16], [-2.5, -17.0, 23.18], [-0.22, -18.6, 22.22], [-4.78, -15.41, 22.22], [-3.23, -18.67, 20.94], [-1.78, -15.36, 20.95], [-2.31, -11.89, 31.79], [-3.81, -8.58, 31.79], [-5.0, -12.03, 30.69], [-1.12, -8.44, 30.69], [-3.34, -6.85, 29.56], [-3.06, -10.23, 29.57], [-0.74, -11.79, 28.72], [-5.38, -8.68, 28.72], [-3.96, -12.01, 27.45], [-2.17, -8.46, 27.45], [-1.95, -11.87, 25.31], [-4.1, -8.61, 25.25], [-4.96, -12.06, 24.08], [-1.05, -8.37, 24.06], [-3.33, -6.84, 23.08], [-2.95, -10.25, 23.15], [-0.57, -11.85, 22.25], [-5.23, -8.73, 22.18], [-3.43, -12.1, 20.9], [-2.14, -8.51, 20.76], [-2.87, -5.13, 31.79], [-4.37, -1.82, 31.79], [-5.56, -5.27, 30.69], [-1.68, -1.68, 30.69], [-3.9, -0.09, 29.56], [-3.62, -3.47, 29.57], [-1.3, -5.03, 28.72], [-5.94, -1.92, 28.72], [-4.51, -5.25, 27.45], [-2.73, -1.71, 27.45], [-2.58, -5.09, 25.25], [-4.74, -1.85, 25.31], [-5.65, -5.34, 24.06], [-1.69, -1.66, 24.08], [-3.99, -0.04, 23.16], [-3.72, -3.45, 23.16], [-1.4, -4.98, 22.15], [-6.1, -1.86, 22.22], [-4.53, -5.08, 20.84], [-3.19, -1.62, 20.9]], "relaxed_positions_A": [[-3.35, -17.38, 6.61], [-1.68, -16.41, 6.81], [-1.67, -16.41, 8.78], [-3.34, -17.38, 9.66], [-3.34, -15.45, 11.09], [-1.67, -16.41, 12.34], [-3.34, -17.38, 13.74], [-3.35, -15.46, 15.14], [-1.69, -16.4, 16.42], [-3.35, -17.36, 17.91], [-3.32, -15.42, 18.7], [-5.02, -14.48, 6.61], [-3.35, -13.52, 6.81], [-3.34, -13.51, 8.78], [-5.02, -14.48, 9.66], [-5.02, -12.55, 11.09], [-3.34, -13.52, 12.34], [-5.02, -14.49, 13.74], [-5.03, -12.55, 15.12], [-3.33, -13.49, 16.4], [-5.03, -14.47, 18.07], [-5.02, -12.51, 18.66], [-0.0, -17.38, 6.61], [-5.02, -16.41, 6.81], [-5.01, -16.41, 8.78], [0.0, -17.38, 9.66], [0.0, -15.45, 11.09], [-5.02, -16.41, 12.34], [-0.0, -17.38, 13.75], [0.0, -15.45, 15.14], [-5.01, -16.42, 16.42], [0.01, -17.39, 18.11], [-0.03, -15.42, 18.71], [-1.68, -14.48, 6.61], [-0.0, -13.52, 6.81], [0.0, -13.51, 8.78], [-1.67, -14.48, 9.66], [-1.67, -12.55, 11.09], [0.0, -13.52, 12.34], [-1.68, -14.49, 13.73], [-1.67, -12.57, 15.11], [-0.02, -13.52, 16.39], [-1.67, -14.43, 17.87], [-1.74, -12.49, 18.66], [-3.35, -11.59, 6.61], [-1.68, -10.62, 6.81], [-1.67, -10.62, 8.78], [-3.34, -11.58, 9.66], [-3.34, -9.65, 11.09], [-1.67, -10.62, 12.34], [-3.35, -11.59, 13.72], [-3.36, -9.66, 15.08], [-1.69, -10.59, 16.35], [-3.36, -11.53, 17.8], [-3.32, -9.61, 18.59], [-5.02, -8.69, 6.61], [-3.35, -7.73, 6.81], [-3.34, -7.72, 8.78], [-5.02, -8.69, 9.66], [-5.02, -6.76, 11.09], [-3.34, -7.72, 12.34], [-5.02, -8.7, 13.72], [-5.02, -6.75, 15.08], [-3.32, -7.72, 16.33], [-5.03, -8.68, 18.01], [-5.0, -6.76, 18.61], [-0.0, -11.59, 6.61], [-5.02, -10.62, 6.81], [-5.01, -10.62, 8.78], [0.0, -11.58, 9.66], [0.0, -9.65, 11.09], [-5.02, -10.62, 12.34], [-0.0, -11.59, 13.73], [0.01, -9.66, 15.08], [-5.01, -10.62, 16.36], [-0.02, -11.57, 18.04], [-0.05, -9.62, 18.64], [-1.68, -8.69, 6.61], [-0.0, -7.73, 6.81], [0.0, -7.72, 8.78], [-1.67, -8.69, 9.66], [-1.67, -6.76, 11.09], [0.0, -7.72, 12.34], [-1.67, -8.69, 13.7], [-1.66, -6.75, 15.07], [-0.01, -7.74, 16.34], [-1.66, -8.68, 17.63], [-1.67, -6.83, 18.59], [-3.35, -5.79, 6.61], [-1.68, -4.83, 6.81], [-1.67, -4.83, 8.78], [-3.34, -5.79, 9.66], [-3.34, -3.86, 11.09], [-1.67, -4.83, 12.34], [-3.34, -5.79, 13.71], [-3.33, -3.87, 15.12], [-1.68, -4.84, 16.37], [-3.31, -5.85, 17.84], [-3.36, -3.95, 18.68], [-5.02, -2.9, 6.61], [-3.35, -1.93, 6.81], [-3.34, -1.93, 8.78], [-5.02, -2.9, 9.66], [-5.02, -0.97, 11.09], [-3.34, -1.93, 12.34], [-5.01, -2.89, 13.73], [-5.01, -0.97, 15.14], [-3.34, -1.94, 16.41], [-5.01, -2.95, 17.93], [-4.94, -1.03, 18.72], [-0.0, -5.79, 6.61], [-5.02, -4.83, 6.81], [-5.01, -4.83, 8.78], [0.0, -5.79, 9.66], [0.0, -3.86, 11.09], [-5.02, -4.83, 12.34], [0.0, -5.79, 13.72], [0.0, -3.86, 15.12], [-5.0, -4.84, 16.36], [-0.0, -5.83, 17.96], [0.03, -3.92, 18.63], [-1.68, -2.9, 6.61], [-0.0, -1.93, 6.81], [0.0, -1.93, 8.78], [-1.67, -2.9, 9.66], [-1.67, -0.97, 11.09], [0.0, -1.93, 12.34], [-1.67, -2.89, 13.74], [-1.66, -0.97, 15.15], [0.02, -1.95, 16.4], [-1.66, -2.96, 18.02], [-1.66, -1.01, 18.69], [-3.35, -0.0, 6.61], [-0.0, -19.31, 6.81], [0.0, -19.31, 8.78], [-1.67, -20.27, 9.66], [-1.67, -18.34, 11.09], [0.0, -19.31, 12.34], [-1.67, -20.27, 13.74], [-1.66, -18.35, 15.15], [-0.01, -19.32, 16.42], [-3.32, -0.02, 17.91], [-1.7, -18.37, 18.73], [-0.0, -0.0, 6.61], [-3.35, -19.31, 6.81], [-3.34, -19.31, 8.78], [-5.02, -20.27, 9.66], [-5.02, -18.34, 11.09], [-3.34, -19.31, 12.34], [-5.01, -20.27, 13.75], [-5.02, -18.34, 15.16], [-3.33, -19.31, 16.42], [-6.66, -0.04, 18.09], [-4.97, -18.36, 18.73], [-1.79, -18.57, 31.96], [-3.29, -15.26, 31.96], [-4.48, -18.71, 30.87], [-0.6, -15.12, 30.87], [-2.82, -13.53, 29.74], [-2.54, -16.91, 29.74], [-0.22, -18.47, 28.9], [-4.86, -15.36, 28.9], [-3.43, -18.69, 27.63], [-1.65, -15.14, 27.63], [-1.56, -18.59, 25.37], [-3.56, -15.28, 25.45], [-4.51, -18.73, 24.19], [-0.45, -15.17, 24.23], [-2.68, -13.62, 23.24], [-2.55, -16.78, 23.27], [-0.26, -18.57, 22.42], [-4.84, -15.33, 22.33], [-3.18, -18.63, 21.02], [-1.8, -15.3, 20.98], [-2.35, -11.81, 31.96], [-3.85, -8.5, 31.96], [-5.04, -11.95, 30.87], [-1.16, -8.36, 30.87], [-3.38, -6.77, 29.74], [-3.1, -10.15, 29.74], [-0.78, -11.71, 28.9], [-5.41, -8.6, 28.9], [-3.99, -11.93, 27.63], [-2.21, -8.38, 27.63], [-1.96, -11.86, 25.48], [-4.07, -8.56, 25.35], [-4.97, -12.05, 24.21], [-1.36, -8.23, 24.08], [-3.56, -6.45, 23.34], [-2.92, -10.43, 23.25], [-0.56, -11.83, 22.38], [-5.04, -8.65, 22.36], [-3.44, -12.09, 20.91], [-1.77, -8.75, 20.6], [-2.9, -5.05, 31.96], [-4.41, -1.74, 31.96], [-5.6, -5.19, 30.87], [-1.71, -1.6, 30.87], [-3.93, -0.02, 29.74], [-3.65, -3.39, 29.74], [-1.34, -4.95, 28.9], [-5.97, -1.84, 28.9], [-4.55, -5.17, 27.63], [-2.76, -1.63, 27.63], [-2.68, -4.9, 25.48], [-4.76, -1.79, 25.47], [-5.86, -5.12, 24.22], [-1.69, -1.67, 24.18], [-3.98, -0.21, 23.25], [-3.81, -3.36, 23.22], [-1.5, -4.96, 22.23], [-6.13, -1.81, 22.29], [-4.57, -5.09, 20.9], [-3.21, -1.61, 20.93]], "largest_force_eV_per_A": 0.075}, "notes_on_the_results": {"warnings": ["Zr₃Al₃C₅ has few states at its Fermi level, which its faces, strain or doping can therefore move, and it's calculated without spin–orbit coupling."]}, "run_times": ["structure search with the learned potential PET-MAD and D3 (214 atoms): 324 s on 16 vCPUs (Intel Xeon).", "r²SCAN+rVV10 relaxation of a slab in our DFT code, 6 runs (60 to 214 atoms): 152 to 4,197 s each on 16 vCPUs (Intel Xeon).", "r²SCAN+rVV10 single point of a slab in our DFT code, 4 runs (154 to 214 atoms): 165 to 1,084 s each on 60 vCPUs (AMD EPYC, Intel Xeon).", "r²SCAN+rVV10 single point of a slab in our DFT code (60 atoms): 294 s on 16 vCPUs (Intel Xeon)."]}